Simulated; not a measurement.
{"formula": "Nb4MoSe10", "space_group": "R3m", "property": "relaxed structure and formation energy", "method": {"name": "r²SCAN+rVV10", "program": "dft", "known_error": "On layered crystals in our tests, it missed measured formation enthalpies by 0.08 eV per atom and volumes by 1.9% on average. Its competing phases and elements may have used any of our builds. Put on one zero, their energies agreed within 0.13 meV per atom in nine of ten, but about one magnetic run in fifty ended in another state."}, "notes": ["The hull is built from a list of measured and predicted phases of these elements, in the same method. Most of those were relaxed by a learned potential and then loosely by DFT, which in a few left the potential's cell as it was.", "In our tests the cohesive energies of 22 transition metals missed by 0.4 eV per atom on average, and a compound carries its elements' errors in proportion.", "The states at the Fermi level are averaged over about 0.1 eV.", "A label such as Nb1 counts that element's sites, in the structure's order.", "The formation energy is relative to bcc Nb, bcc Mo and trigonal Se.", "Our list of phases has no other structure of this formula, so none was compared.", "r²SCAN+rVV10 can give a metal moments that are too large, or that the real one lacks, and can choose the wrong order."], "caution": "Some of these results are doubtful; see the notes after them.", "structure": {"cell": {"a": 3.44, "c": 96.853}, "sites": [["Nb", "3a", 0, 0, 0], ["Nb", "3a", 0, 0, 0.201], ["Nb", "3a", 0, 0, 0.4003], ["Nb", "3a", 0, 0, 0.8006], ["Mo", "3a", 0, 0, 0.6006], ["Se", "3a", 0, 0, 0.0497], ["Se", "3a", 0, 0, 0.0844], ["Se", "3a", 0, 0, 0.2506], ["Se", "3a", 0, 0, 0.2839], ["Se", "3a", 0, 0, 0.45], ["Se", "3a", 0, 0, 0.4847], ["Se", "3a", 0, 0, 0.6494], ["Se", "3a", 0, 0, 0.684], ["Se", "3a", 0, 0, 0.8503], ["Se", "3a", 0, 0, 0.885]], "relaxed_in": "r²SCAN+rVV10", "before_relaxation": {"source": "a calculated one, made by putting other elements into a structure from the Materials Project or the Crystallography Open Database and relaxing it with the learned potential PET-OMat", "space_group": "R3m", "cell": {"a": 3.453, "c": 104.794}, "sites": [["Nb", "3a", 0, 0, 0], ["Nb", "3a", 0, 0, 0.1959], ["Nb", "3a", 0, 0, 0.3973], ["Nb", "3a", 0, 0, 0.7971], ["Mo", "3a", 0, 0, 0.5957], ["Se", "3a", 0, 0, 0.0478], ["Se", "3a", 0, 0, 0.0802], ["Se", "3a", 0, 0, 0.2468], ["Se", "3a", 0, 0, 0.2779], ["Se", "3a", 0, 0, 0.4476], ["Se", "3a", 0, 0, 0.48], ["Se", "3a", 0, 0, 0.6504], ["Se", "3a", 0, 0, 0.6828], ["Se", "3a", 0, 0, 0.8464], ["Se", "3a", 0, 0, 0.8787]]}}, "values": {"formation_energy_eV_per_atom": -0.947, "energy_above_hull_meV_per_atom": 11, "cohesive_energy_eV_per_atom": 4.95, "band_gap_eV": 0.0, "states_at_fermi_level_per_eV_per_atom": 0.32, "unenhanced_sommerfeld_coefficient_mJ_per_K2_per_mol_of_atoms": 0.74, "density_g_per_cm3": 6.31, "volume_Å3_per_atom": 22.06, "magnetic_order": "ferromagnetic", "kind_of_order_is_decided_in_this_method": false, "net_moment_μB_per_formula_unit": 3.5, "dimensions_of_bonding": 2, "is_polar": true, "nearest_neighbours_Å": {"Mo–Se": 2.56, "Nb–Se": 2.6}, "neighbours": {"Nb1, Nb2, Nb3 and Nb4": "6 Se at 2.60 Å and 6 Nb at 3.44 Å [NbSe₆ trigonal prism]", "Mo": "6 Se at 2.56 Å [MoSe₆ trigonal prism]", "Se1, Se2, Se5, Se6, Se7, Se8, Se9 and Se10": "3 Nb at 2.60 Å", "Se3 and Se4": "3 Mo at 2.56 Å"}, "shortest_distances_of_other_pairs_Å": {"Mo–Mo": 3.44}, "lowest_mixture_of_other_formulas": [{"formula": "NbSe2", "space_group": "P6_3/mmc", "share_of_atoms": 0.8, "formation_energy_eV_per_atom": -1.009, "structure_is_from": "the Materials Project"}, {"formula": "MoSe2", "space_group": "R3m", "share_of_atoms": 0.2, "formation_energy_eV_per_atom": -0.754, "structure_is_from": "the Materials Project"}], "energy_above_that_mixture_meV_per_atom": 11}, "notes_on_the_results": {"notes": ["DFT reaches this structure both by itself and after a learned potential has taken the relaxation's first steps. No distortion of lower symmetry was looked for, except any that an order of spins or orbitals brings, so the crystal may be unstable against one.", "Another state ties with parallel spins, which are shown by convention.", "The crystal's relaxation moved far from the starting structure.", "Through its 6 Se, each Nb shares edges with 6 Nb. Through its 6 Se, Mo shares edges with 6 Mo.", "The strongest bonds, judged by their lengths, form layers, and the shortest contact between those is Se–Se at 3.69 Å.", "The magnetic order is undecided, since the lowest states are too close to rank with confidence."]}, "run_times": {"relaxation_and_ground_state": ["The learned potential PET-MAD, first guess at the structure, which DFT may not use (15 atoms): 14 s on 4 vCPUs (AMD EPYC).", "r²SCAN+rVV10 single point, 3 runs (15 atoms): from 19 s (169 k-points, light settings) to 37 s (49 k-points, spin-polarised) on 4 vCPUs (AMD EPYC), summing to 85 s.", "r²SCAN+rVV10 single point, 42 runs (spin-polarised, light settings): from 12 s (15 atoms, 169 k-points) to 2.5 min (30 atoms, 196 k-points) on 16 vCPUs (AMD EPYC), summing to 44 min.", "r²SCAN+rVV10 relaxation, 9 runs (spin-polarised): from 12 s (15 atoms, 64 k-points, 2 steps) to 1.7 min (30 atoms, 196 k-points, 4 steps) on 16 vCPUs (AMD EPYC), summing to 6.8 min.", "r²SCAN+rVV10 single point with band energies (15 atoms, 392 k-points, bands at 91 k-points, spin-polarised): 69 s on 16 vCPUs (AMD EPYC).", "Together these used 14 vCPU-hours."]}}